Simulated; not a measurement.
{"formula": "B6H10", "space_group": "Cmc2_1", "property": "band gap", "method": {"name": "HSE06, without phonons or spin–orbit coupling, but for the values that name the coupling", "program": "dft", "known_error": "In our tests on crystals of molecules or rare-gas atoms, HSE06's gap was 2 to 4.6 eV narrower than our G₀W₀'s and 3.8 narrower than one measured band gap, though 0.3 above one edge of absorption."}, "notes": ["Coordinates of k are in the reciprocal axes of the conventional cell.", "The remaining notes are on the crystal's structure and ground state.", "A real form can lie above another if it is made at high pressure or temperature. DFT can also misrank two forms, as r²SCAN puts rutile above anatase, and hcp Co above bcc."], "values": {"band_gap_eV": 4.77, "gap_type": "direct", "valence_top_at": "zone-boundary point k = (0, 1, 0)", "conduction_bottom_at": "zone-boundary point k = (0, 1, 0)", "least_direct_gap_eV": 4.77, "band_gap_with_spin_orbit_eV": 4.77}, "structure": {"cell": {"a": 7.489, "b": 9.012, "c": 8.327}, "sites": [["B", "4a", 0, 0.1931, 0], ["B", "4a", 0, 0.2526, 0.1992], ["B", "8b", 0.1094, 0.4302, 0.2022], ["B", "8b", 0.188, 0.2892, 0.0803], ["H", "4a", 0, 0.0699, 0.9506], ["H", "4a", 0, 0.1671, 0.3076], ["H", "8b", 0.1267, 0.2663, 0.9272], ["H", "8b", 0.1653, 0.2601, 0.5777], ["H", "8b", 0.1795, 0.4357, 0.0558], ["H", "8b", 0.2153, 0.4769, 0.2954]], "relaxed_in": "r²SCAN+rVV10", "starting_structure": "a calculated one from the Materials Project"}, "ground_state": {"method": "r²SCAN+rVV10", "program": "dft", "energy_above_hull_meV_per_atom": 47, "band_gap_eV": 3.99, "magnetic_order": "none"}, "notes_on_the_results": {"notes": ["Spin–orbit coupling doesn't change the gap in r²SCAN on this structure, and so is taken not to change HSE06's.", "The remaining notes are on the crystal's structure and ground state.", "Another structure of this formula, one from the Materials Project in space group P2_1/c, made of separate B₉H₁₅ molecules, lies 29 meV per atom below the crystal."]}, "run_times": {"this_property": ["HSE06 single point with band energies (32 atoms, 24 k-points, bands at 2 k-points): 8 s on 16 vCPUs (AMD EPYC).", "r²SCAN single point (32 atoms, 32 k-points): 10 s on 4 vCPUs (AMD EPYC).", "r²SCAN single point (32 atoms, 144 k-points): 9 s on 16 vCPUs (AMD EPYC).", "r²SCAN single point with band energies (32 atoms, 32 k-points, bands at 53 k-points): 9 s on 16 vCPUs (AMD EPYC).", "r²SCAN single point with band energies (32 atoms, 32 k-points, bands at 4 k-points): 11 s on 4 vCPUs (AMD EPYC).", "r²SCAN+SOC single point with band energies (32 atoms, 32 k-points, with a search for the band edges over many further k-points): 34 s on 16 vCPUs (AMD EPYC).", "Together these used 17 vCPU-minutes.", "Of these, the runs added for a study of the band edges with spin–orbit coupling (methods run: r²SCAN, r²SCAN+SOC) used 15 vCPU-minutes.", "A calculation may also rest on runs that weren't added for it."]}}